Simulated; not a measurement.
{"formula": "Ag9Ga2Sn", "space_group": "P4/mmm", "property": "orbital make-up of the electronic states", "method": {"name": "r²SCAN, with Löwdin's projections of the states", "program": "our DFT code", "known_error": "In our tests on 61 crystals, our DFT code and VASP agreed within 0.05 eV on a centre and 1 point on a share nine times in ten, but another choice of orbitals often changes a share by 10 to 60% of itself, and typically moves a centre by 0.1 eV, or by 0.3 for an early metal's d and 0.7 for a metal's p."}, "notes": ["Our DFT code projects the states on free atoms' orbitals, made orthogonal by Löwdin's method, and our own script averages over energy, so counts and shares are approximate.", "A shell's centre is the mean energy of the middle 80% of its filled states, over all its element's atoms, and its marks are the means around their 10% and 90% points. Its count includes its share of the bonds, so a formally empty shell has one too.", "Energies are from the Fermi level, and states are counted down to −12 eV, or −17 for Ga 4s, Ga 4p, Sn 5s and Sn 5p. A shell may have gaps between its marks, so its centre is a mean and needn't be a level. Weight in a distant band can pull a mark far out, and the centre too.", "Densities of states are of both spins, and are converged to about 5%, except beside narrow peaks and in dips. Those at the Fermi level are averaged over about 0.1 eV, so beside a steep edge they take in its tail.", "The rest of the states lies in shells that aren't named, such as most elements' outer s, or in no orbital, as between the atoms. Most metals' empty p shells aren't projected on, so their neighbours' counts and shares take in part of that weight.", "These states are calculated without spin–orbit coupling, which would split Sn 5p.", "The remaining notes are on the crystal's structure and ground state.", "r²SCAN puts grey tin, the reference for Sn, about 0.1 eV per atom too far below white tin, the metal (against the real difference in Mehl et al., arXiv:2010.07168). So a metal's formation energy can be about 0.1 eV too high for each Sn atom, as our fit to measured intermetallics also finds, with a wide scatter. That changes its energy above the hull only where elemental Sn is a competing phase."], "values": {"filled_shells": {"Ag 4d": {"electrons_per_atom": 9.8, "centre_eV": -5.08, "lower_mark_eV": -6.3, "upper_mark_eV": -3.8}, "Ga 4s": {"electrons_per_atom": 1.5, "centre_eV": -6.36, "lower_mark_eV": -8.7, "upper_mark_eV": -1.5}, "Ga 4p": {"electrons_per_atom": 2.5, "centre_eV": -3.34, "lower_mark_eV": -6.5, "upper_mark_eV": -0.4}, "Sn 5s": {"electrons_per_atom": 1.7, "centre_eV": -7.42, "lower_mark_eV": -9.6, "upper_mark_eV": -1.8}, "Sn 5p": {"electrons_per_atom": 3.1, "centre_eV": -3.36, "lower_mark_eV": -6.5, "upper_mark_eV": -0.5}}, "states_at_the_fermi_level_per_eV_per_atom": 0.31, "mean_states_per_eV_per_atom_in_ranges_from_the_fermi_level": {"−1.5 to 0 eV": 0.32, "−0.3 to 0 eV": 0.32, "0 to 0.3 eV": 0.29, "0 to 1.5 eV": 0.28}, "shares_at_the_fermi_level_percent": {"Ga 4p": 32, "Sn 5p": 17, "Ag 4d": 14, "Ga 4s": 7, "Sn 5s": 3, "the rest": 28}, "states_at_the_fermi_level_per_eV_per_atom_of_its_element": {"Ag 4d": 0.057, "Ga 4s": 0.12, "Ga 4p": 0.59, "Sn 5s": 0.11, "Sn 5p": 0.63}}, "structure": {"cell": {"a": 4.113, "c": 12.469}, "sites": [["Ag", "1a", 0, 0, 0], ["Ag", "2e", 0, 0.5, 0.5], ["Ag", "2g", 0, 0, 0.3383], ["Ag", "4i", 0, 0.5, 0.1764], ["Ga", "2h", 0.5, 0.5, 0.337], ["Sn", "1c", 0.5, 0.5, 0]], "relaxed_in": "r²SCAN", "starting_structure": "a calculated one from the Alexandria database"}, "ground_state": {"method": "r²SCAN", "program": "our DFT code", "energy_above_hull_meV_per_atom": 45, "magnetic_order": "none"}, "notes_on_the_results": {"notes": ["Within 1.5 eV of the Fermi level the density of states, per eV and atom and averaged over about 0.1 eV, is highest (0.37) at −1.00 eV. Within 1.5 eV of the Fermi level it is lowest (0.25) at the upper end of that range."]}, "run_times": {"this_property": ["Our DFT code, r²SCAN single point with density of states (12 atoms, 243 k-points, 1,536-point k-mesh for the density of states): 30 s on 16 vCPUs (Intel Xeon)."]}}